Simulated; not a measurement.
{"material": "Al0.75Sc0.25N with Ca on 8.33% of the cation sites and Zr on 8.33% of the cation sites, stress-free", "series": ["Wurtzites with 4 Ca on cation sites and 4 Zr on cation sites, in a cell of 48 formula units, stress-free: the host changes", "Al0.75Sc0.25N with 4 X on cation sites and 4 Zr on cation sites, in a cell of 48 formula units, stress-free: the element X changes", "Al0.75Sc0.25N with 4 Ca on cation sites and 4 X on cation sites, in a cell of 48 formula units, stress-free: the element X changes", "Al0.75Sc0.25N with n Ca on cation sites and n Zr on cation sites, in a cell of 48 formula units, stress-free: the number n changes"], "method": "Plane-wave PAW DFT in our DFT code, with static nuclei, in a neutral periodic cell of 48 formula units, Al28Sc12Zr4Ca4N48. Structures were searched with the learned potential PET-MAD, which also proposed the steps, and relaxed on r²SCAN+rVV10's forces at the k-point (¼, ¼, ¼). Values in r²SCAN, PBEsol and LDA are each relaxed again in that functional, on its own lattice, and HSE06's are single points on the r²SCAN+rVV10 structures. Energies, gaps and charges are taken on four k-points that include Γ, after a search for lower electronic states, which also tries spin in the main method, and in the others if the gap is narrow. A gap is between the last filled and the first empty level there, a defect's included. The smooth cutoff is centred at 570 eV, or 510 eV in HSE06. The cell's size and c/a are free, and it keeps its hexagonal or cubic shape. The cations are in one fixed quasi-random arrangement. Coordinations are Hoppe's effective ones, with their weighted bond lengths. The layered structure is the wurtzite's own cell, relaxed with each column's mean buckling held at zero, so it needn't be a minimum. Rock salt and zinc blende have a quasi-random arrangement of their own. Two cells' levels are lined up by the mean electrostatic potential at their N atoms. There is no vibrational, surface or interface energy.", "known_errors": ["The checks against measurements give mean differences, for r²SCAN+rVV10 unless another method is named. Our marks were set beforehand. A value's is in brackets, and changes between compositions or stresses have to be within 50% of their size, with 80% going the right way.", "The lattice constant a, against AlScN and GaScN films: 0.8% off on 13 values (mark 1%); the changes are 31% off; 9 of 9 go the right way. This met our marks.", "The ratio c/a, against AlScN, AlBN, GaScN and ZnMgO films: 0.9% off on 20 values (mark 1.5%); the changes are 33% off; 12 of 12 go the right way. This met our marks.", "The HSE06 gap, against AlScN, AlBN, AlYN and ZnMgO films: 12% off on 13 values (mark 10%); the changes are 39% off; 7 of 8 go the right way. This missed our marks.", "The dopant's share past which rock salt is lower than wurtzite, against where it first appears in films: 33% off on 4 values (mark 25%). This missed our marks. It's 49% against 35 to 40% in AlScN, 37% against 58% in ZnMgO, and 19% against 30% in AlCrN.", "Other dopants weren't checked, nor the effects of vacancies or strain.", "VASP's r²SCAN+rVV10 differs by 1% on 7 energies (of 339 meV per formula unit on average).", "In undoped crystals, on 33 energies (of 350 meV per formula unit on average), the differences from the RPA are 3% for r²SCAN+rVV10, 5% for r²SCAN, 9% for PBEsol, 6% for LDA and 4% for HSE06.", "A doped cell's stress-free phases are searched twice, the second time harder. So a lower form may remain.", "Another quasi-random arrangement of the dopants changed 36 energies between phases by 5% on average, and 27 meV per formula unit at most."], "energy_over_the_wurtzite_phase_meV_per_formula_unit": {"layered hexagonal (held flat)": {"r²SCAN+rVV10": 80.5, "r²SCAN": 90.5, "PBEsol": 45.4, "LDA": 36.7, "HSE06": 78.2, "methods_agree_on_the_sign": "yes"}, "rock salt": {"r²SCAN+rVV10": 105.0, "r²SCAN": 150.0, "PBEsol": 34.7, "LDA": 11.1, "HSE06": 119.7, "methods_agree_on_the_sign": "yes"}, "zinc blende": {"r²SCAN+rVV10": 126.9, "r²SCAN": 125.1, "PBEsol": 118.2, "LDA": 123.3, "HSE06": 130.4, "methods_agree_on_the_sign": "yes"}}, "lowest_of_these": {"r²SCAN+rVV10": "wurtzite", "r²SCAN": "wurtzite", "PBEsol": "wurtzite", "LDA": "wurtzite", "HSE06": "wurtzite"}, "changes": {"from": "AlN with Sc on 25% of the cation sites, stress-free", "the layered hexagonal (held flat) phase's energy over the wurtzite phase's, in meV per formula unit": {"r²SCAN+rVV10": -31.1, "r²SCAN": -31.8, "PBEsol": -29.4, "LDA": -29.7, "HSE06": -31.5, "methods_agree_on_the_sign": "yes"}, "the rock salt phase's energy over the wurtzite phase's, in meV per formula unit": {"r²SCAN+rVV10": -52.7, "r²SCAN": -52.4, "PBEsol": -39.8, "LDA": -42.3, "HSE06": -40.6, "methods_agree_on_the_sign": "yes"}, "the zinc blende phase's energy over the wurtzite phase's, in meV per formula unit": {"r²SCAN+rVV10": 27.1, "r²SCAN": 26.2, "PBEsol": 24.8, "LDA": 26.8, "HSE06": 26.7, "methods_agree_on_the_sign": "yes"}, "the wurtzite phase's gap, in eV": {"r²SCAN+rVV10": -1.6, "r²SCAN": -1.62, "PBEsol": -1.43, "LDA": -1.44, "HSE06": -1.68, "methods_agree_on_the_sign": "yes"}, "the wurtzite phase's last filled and first empty levels, in eV": {"HSE06": [0.92, -0.76]}}, "phases": {"wurtzite": {"search": "PET-MAD relaxed 51 starts, of which 51 kept this phase, and r²SCAN+rVV10 refined 2.", "r²SCAN+rVV10": {"a_A": 3.336, "c_A": 5.024, "c_over_a": 1.506, "mean_u": 0.4003, "least_and_most_buckling_of_a_column_A": [0.24, 0.67], "volume_per_cation_site_A3": 24.22, "by_element": {"Al": {"coordination": 3.9, "bond_A": 1.91, "bader_charge_e": 2.49}, "Zr": {"coordination": 4.0, "bond_A": 2.069, "bader_charge_e": 2.29}, "Sc": {"coordination": 4.0, "bond_A": 2.094, "bader_charge_e": 1.89}, "Ca": {"coordination": 4.0, "bond_A": 2.274, "bader_charge_e": 1.43}, "N": {"coordination": 3.6, "bond_A": 1.962, "bader_charge_e": -2.23}}}, "r²SCAN": {"a_A": 3.339, "c_A": 5.045}, "PBEsol": {"a_A": 3.344, "c_A": 4.991}, "LDA": {"a_A": 3.322, "c_A": 4.927}, "gap_eV": {"r²SCAN+rVV10": 2.33, "r²SCAN": 2.35, "PBEsol": 2.0, "LDA": 1.96, "HSE06": 3.13}}, "layered hexagonal (held flat)": {"r²SCAN+rVV10": {"a_A": 3.492, "c_A": 4.377, "c_over_a": 1.253, "mean_u": 0.5, "least_and_most_buckling_of_a_column_A": [0.0, 0.0], "volume_per_cation_site_A3": 23.12, "by_element": {"Al": {"coordination": 4.3, "bond_A": 1.981, "bader_charge_e": 2.5}, "Zr": {"coordination": 4.7, "bond_A": 2.112, "bader_charge_e": 2.31}, "Sc": {"coordination": 4.8, "bond_A": 2.125, "bader_charge_e": 1.89}, "Ca": {"coordination": 4.9, "bond_A": 2.272, "bader_charge_e": 1.4}, "N": {"coordination": 4.3, "bond_A": 2.035, "bader_charge_e": -2.24}}}, "r²SCAN": {"a_A": 3.498, "c_A": 4.385}, "PBEsol": {"a_A": 3.496, "c_A": 4.36}, "LDA": {"a_A": 3.469, "c_A": 4.321}, "gap_eV": {"r²SCAN+rVV10": 1.64, "r²SCAN": 1.67, "PBEsol": 1.25, "LDA": 1.18, "HSE06": 2.4}, "last_filled_and_first_empty_levels'_shifts_from_the_wurtzite_phase_eV": {"HSE06": [0.47, -0.26]}}, "rock salt": {"search": "PET-MAD relaxed 51 starts, of which 51 kept this phase, and r²SCAN+rVV10 refined 3.", "r²SCAN+rVV10": {"a_A": 4.306, "volume_per_cation_site_A3": 19.95, "by_element": {"Al": {"coordination": 5.5, "bond_A": 2.07, "bader_charge_e": 2.51}, "Sc": {"coordination": 5.8, "bond_A": 2.192, "bader_charge_e": 1.89}, "Ca": {"coordination": 5.8, "bond_A": 2.302, "bader_charge_e": 1.38}, "Zr": {"coordination": 5.9, "bond_A": 2.185, "bader_charge_e": 2.35}, "N": {"coordination": 5.5, "bond_A": 2.118, "bader_charge_e": -2.25}}}, "r²SCAN": {"a_A": 4.314}, "PBEsol": {"a_A": 4.299}, "LDA": {"a_A": 4.263}, "gap_eV": {"r²SCAN+rVV10": 0.91, "r²SCAN": 0.96, "PBEsol": 0.48, "LDA": 0.39, "HSE06": 1.67}, "last_filled_and_first_empty_levels'_shifts_from_the_wurtzite_phase_eV": {"HSE06": [0.71, -0.75]}}, "zinc blende": {"search": "PET-MAD relaxed 51 starts, of which 51 kept this phase, and r²SCAN+rVV10 refined 2.", "r²SCAN+rVV10": {"a_A": 4.611, "volume_per_cation_site_A3": 24.51, "by_element": {"Al": {"coordination": 4.0, "bond_A": 1.92, "bader_charge_e": 2.48}, "Sc": {"coordination": 3.9, "bond_A": 2.071, "bader_charge_e": 1.85}, "Ca": {"coordination": 4.0, "bond_A": 2.28, "bader_charge_e": 1.42}, "Zr": {"coordination": 3.9, "bond_A": 2.065, "bader_charge_e": 2.24}, "N": {"coordination": 3.7, "bond_A": 1.97, "bader_charge_e": -2.21}}}, "r²SCAN": {"a_A": 4.618}, "PBEsol": {"a_A": 4.61}, "LDA": {"a_A": 4.572}, "gap_eV": {"r²SCAN+rVV10": 2.33, "r²SCAN": 2.35, "PBEsol": 1.92, "LDA": 1.91, "HSE06": 3.01}, "last_filled_and_first_empty_levels'_shifts_from_the_wurtzite_phase_eV": {"HSE06": [-0.14, -0.26]}}}, "r²SCAN+rVV10_structure_of_the_wurtzite_phase": {"cell_A": [[10.009, 0.0, 0.0], [0.0, 11.558, 0.0], [0.0, 0.0, 10.049]], "fractional_positions": {"Al": "0.0034 0.0024 0.0041; 0.1631 0.2449 0.0139; 0.9942 0.1582 0.2474; 0.1635 0.4092 0.2456; 0.9953 0.9991 0.5007; 0.9962 0.1552 0.7572; 0.0001 0.4910 0.0078; 0.1589 0.9240 0.2584; 0.0049 0.5063 0.5033; 0.1612 0.7532 0.5118; 0.9961 0.6740 0.7599; 0.1600 0.9217 0.7486; 0.3416 0.1687 0.2579; 0.5020 0.4080 0.2651; 0.5151 0.2511 0.5004; 0.3352 0.4969 0.0173; 0.4973 0.7549 0.0029; 0.5040 0.9209 0.2517; 0.4953 0.7524 0.5028; 0.4964 0.9197 0.7600; 0.8448 0.2425 0.0021; 0.6682 0.1676 0.2494; 0.8323 0.2429 0.5010; 0.6747 0.1581 0.7600; 0.8315 0.7593 0.0083; 0.8328 0.9293 0.2482; 0.6643 0.4976 0.4971; 0.8435 0.9204 0.7629", "Zr": "0.1613 0.2459 0.4832; 0.1660 0.4151 0.7602; 0.8404 0.4055 0.7324; 0.6716 0.6812 0.7429", "Sc": "0.1629 0.7560 0.9836; 0.3218 0.9990 0.0114; 0.4976 0.2505 0.9990; 0.3344 0.9889 0.4817; 0.3335 0.1582 0.7410; 0.4964 0.4096 0.7359; 0.3311 0.6816 0.2445; 0.3285 0.5072 0.4769; 0.3330 0.6718 0.7430; 0.6698 0.9967 0.9867; 0.8337 0.4023 0.2627; 0.6577 0.6709 0.2526", "Ca": "0.0050 0.6675 0.2356; 0.6666 0.0085 0.5040; 0.6706 0.4987 0.9948; 0.8420 0.7555 0.4820", "N": "0.0050 0.0043 0.1912; 0.1679 0.2425 0.2111; 0.9873 0.1615 0.4380; 0.1499 0.4156 0.4402; 0.9995 0.0020 0.6931; 0.1469 0.2443 0.6923; 0.0050 0.1643 0.9476; 0.1701 0.4140 0.9668; 0.0049 0.4745 0.1906; 0.1808 0.7806 0.1811; 0.0308 0.6542 0.4587; 0.1486 0.9116 0.4486; 0.0061 0.5142 0.6977; 0.1535 0.7589 0.7128; 0.9825 0.6539 0.9550; 0.1529 0.9291 0.9335; 0.3313 0.0074 0.2264; 0.4991 0.2498 0.2072; 0.3503 0.1751 0.4527; 0.5070 0.4107 0.4613; 0.3313 0.9864 0.6974; 0.5194 0.2331 0.6925; 0.3174 0.1709 0.9486; 0.4730 0.4153 0.9378; 0.3333 0.4871 0.2155; 0.4976 0.7670 0.1879; 0.3285 0.6855 0.4650; 0.4971 0.8983 0.4339; 0.3243 0.4987 0.6850; 0.5001 0.7681 0.6924; 0.3438 0.6562 0.9588; 0.4857 0.9095 0.9457; 0.6609 0.0080 0.2017; 0.8364 0.2322 0.1891; 0.6731 0.1963 0.4318; 0.8403 0.4159 0.4809; 0.6695 0.9944 0.7408; 0.8360 0.2254 0.6897; 0.6825 0.1771 0.9443; 0.8644 0.3963 0.9354; 0.6585 0.4893 0.2230; 0.8174 0.7717 0.1962; 0.6408 0.6546 0.4655; 0.8504 0.9371 0.4279; 0.6708 0.5011 0.7021; 0.8476 0.7632 0.7134; 0.6652 0.6948 0.9484; 0.8545 0.9156 0.9507"}}, "run_times": ["one phase's search with PET-MAD, and its r²SCAN+rVV10 relaxations in our DFT code, 6 runs (96 atoms): 114 to 339 s each on 8 vCPUs (AMD EPYC 9755, Intel Xeon, Intel Xeon 6975P-C).", "one route's r²SCAN+rVV10 relaxations and elastic bands in our DFT code, with starts and steps from PET-MAD (96 atoms): 737 s on 8 vCPUs (AMD EPYC 9755).", "r²SCAN+rVV10 single points in our DFT code, with a search for lower electronic states and Bader charges (96 atoms): 822 s on 8 vCPUs (AMD EPYC 9755).", "the phases, bands and saddle relaxed again in r²SCAN, in our DFT code, with steps from PET-MAD (96 atoms): 647 s on 8 vCPUs (AMD EPYC 9755).", "r²SCAN single points in our DFT code, with a search for lower electronic states (96 atoms): 353 s on 8 vCPUs (AMD EPYC 9755).", "the phases, bands and saddle relaxed again in PBEsol, in our DFT code, with steps from PET-MAD (96 atoms): 627 s on 8 vCPUs (AMD EPYC 9755).", "PBEsol single points in our DFT code, with a search for lower electronic states (96 atoms): 166 s on 8 vCPUs (AMD EPYC 9755).", "the phases, bands and saddle relaxed again in LDA, in our DFT code, with steps from PET-MAD (96 atoms): 677 s on 8 vCPUs (AMD EPYC 9755).", "LDA single points in our DFT code, with a search for lower electronic states (96 atoms): 162 s on 8 vCPUs (AMD EPYC 9755).", "HSE06 single points in our DFT code, with a search for lower electronic states (96 atoms): 56 s on one H100."]}